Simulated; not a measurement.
{"step": "HCOO* → HCO* + O*", "face": "Rh(211)", "about": "Part of a network of reactions for the thermal atomic layer deposition of Rh on itself. The slab was cut from the crystal at rev-vdW-DF2's lattice (a = 3.811 Å), and is 8.4 Å thick, with its lowest 50% of atoms held. It has (111) terraces three atoms wide, between (100) steps. In rev-vdW-DF2's tests of this slab with Cl, CO and an adatom, a finer k-mesh than the energies' moved an energy of adsorption by up to 0.02 eV (1.3%), a wider cell (where the site was the same) by 0.006 eV (0.4%), and more held layers by 0.03 eV (1.7%), where the percentages are of those energies' mean size. The clean slab has no moment in rev-vdW-DF2, but r²SCAN+rVV10 has a magnetic state that is 2 meV an atom lower, which isn't used.", "method": "Plane-wave PAW DFT in our DFT code. rev-vdW-DF2 made the structures and vibrations, from starts that learned potentials proposed, and r²SCAN+rVV10, optB88-vdW and RPBE are single points on those structures. optB88-vdW is close kin to rev-vdW-DF2, so their agreement shows little, and RPBE has no dispersion, so it binds large fragments too weakly. A star marks what is adsorbed. Each fragment is alone in its cell on a clean face, where a film that grows is crowded and rough. Energies are electronic, with no zero-point energy unless they say so. The slab is Rh72, with its lowest 36 atoms held, in a cell of 1.07 nm² by 25 Å, with a dipole correction. Its k-mesh is 2×2 shifted for structures and 3×3 for energies, which are extrapolated from a Gaussian smearing of 0.2 eV. Each energy had a search for lower electronic states. rev-vdW-DF2's also tested for a magnet, and the other methods have spin only where it found one. Wavenumbers are with the slab held still, so by the reduced mass the stretch of a bond to one of its atoms is too low, by up to about half where that atom is much the lighter. Reactants and products are each at their lowest found, and apart, from runs that aren't among those timed here. Atoms count as bonded within 1.22 times the sum of their covalent radii plus 0.1 Å, and hollows of different stacking aren't told apart.", "search": "The learned potential PET-MAD began 18 scans and 40 guesses with the bonds half made, and refined the lowest, which it also tried at 24 other places. Another learned potential climbed from 32 copies of the lowest tops. DFT tried 3 of the lowest paths, and a lower one may exist. Moves between sites and conformers are taken to be faster than the step. One calculator jumped between all these structures, which is the likely cause of any warning on its trajectory's energy.", "known_errors": ["Against 15 barriers of small molecules on Ru, Rh, Ir and NiAl, derived from measurements (three are those of functionals that match molecular beams, one of them RPBE), the mean absolute error was 0.41 eV (46% of the mean size) in rev-vdW-DF2, 0.50 (55%) in r²SCAN+rVV10, 0.35 (39%) in optB88-vdW and 0.16 (18%) in RPBE. On average rev-vdW-DF2 put the 7 from the gas 0.56 eV (77%) too low, the 5 splittings on the surface 0.29 eV (31%) too low and the 3 recombinations 0.28 eV (22%) too high. In rev-vdW-DF2, 29 differences between them of over 0.2 eV (0.87 on average) were 58% off, and 86% had the right sign. So rev-vdW-DF2 missed our pass mark (0.2 eV and 25%, with differences under 50% off and 85% right in sign). RPBE met it. Trends between faces are barely tested. No measured case had a halogen, a precursor or a large ligand, or was on Mo or a silicide.", "A random 162 steps were searched again on PET-MAD alone, about three times as hard and from another seed. In rev-vdW-DF2 its top was over 0.1 eV lower (about 14% of a typical barrier) in 24, and that much higher in 11. Only 10 of the lower ones were converged saddles that lead to the products, and those were at most 0.5 eV lower.", "As a test of the program alone, VASP made r²SCAN+rVV10 single points on the same structures for 1099 steps of smaller fragments without spin. Its barriers differed from our DFT code's by a mean 0.004 eV (0.6% of their mean size), and by at most 0.03."], "outcome": "The top is a saddle that was converged on DFT's forces, with a negative curvature along its mode. DFT relaxations from its two sides gave the structures before and after it. Those could stop at 0.05 eV/Å, so either may be a shelf and no true minimum.", "top_above_the_reactants_eV": {"rev-vdW-DF2": 1.43, "r²SCAN+rVV10": 1.51, "optB88-vdW": 1.44, "RPBE": 1.72, "range": "0.29 eV, 19% of their mean size (0.08 eV without RPBE)"}, "reaction_energy_eV": {"rev-vdW-DF2": 0.4, "r²SCAN+rVV10": 0.3, "optB88-vdW": 0.52, "RPBE": 0.84, "range": "0.54 eV, 105% of their mean size (0.22 eV without RPBE)", "signs": "agree"}, "rates": {"about": "By transition-state theory, at kT/h over the highest in free energy of the top and the two sides, with no tunnelling, diffusion or count of equivalent paths. Where two fragments meet, a constant is per site, and is to be multiplied by both coverages. The adsorbate's atoms vibrate harmonically on a rigid slab, with imaginary modes and those under 50 cm⁻¹ raised to that, which understates the entropy of what is loosely bound.", "°C": [200, 300, 400], "forward": {"rev-vdW-DF2_zero_point_change_to_the_top_eV": -0.08, "rev-vdW-DF2_prefactor_over_the_top_at_300_°C_per_s": "1.2e+12", "log10_rate_constant_per_s": {"rev-vdW-DF2": [-2.3, 0.3, 2.0], "r²SCAN+rVV10": [-3.2, -0.5, 1.4], "optB88-vdW": [-2.4, 0.2, 2.0], "RPBE": [-5.4, -2.3, -0.1], "range": [3.1, 2.6, 2.1], "range_without_RPBE": [0.9, 0.8, 0.6]}}, "backward": {"rev-vdW-DF2_zero_point_change_to_the_top_eV": 0.04, "rev-vdW-DF2_prefactor_over_the_top_at_300_°C_per_s": "7.1e+12", "log10_rate_constant_per_s": {"rev-vdW-DF2": [1.5, 3.5, 4.9], "r²SCAN+rVV10": [-0.5, 1.9, 3.5], "optB88-vdW": [2.7, 4.5, 5.7], "RPBE": [3.0, 4.8, 6.0], "range": [3.5, 2.9, 2.5], "range_without_RPBE": [3.2, 2.6, 2.2]}}}, "in_rev-vdW-DF2": {"apart": {"HCOO*": "O to 1 Rh (×2)", "HCO*": "C to 3 Rh; O to 2 Rh", "O*": "O to 2 Rh"}, "along_the_path": {"before": {"eV_against_the_top_on_the_structures_mesh": -1.09, "parting_O1–C2_Å": 1.27, "bonded": "O to 1 Rh (×2)"}, "top": {"eV_against_the_top_on_the_structures_mesh": 0.0, "parting_O1–C2_Å": 1.86, "bonded": "O to 2 Rh; C to 1 Rh; O to 1 Rh"}, "after": {"eV_against_the_top_on_the_structures_mesh": -0.62, "parting_O1–C2_Å": 3.31, "bonded": "O to 2 Rh; C to 1 Rh; O to 1 Rh"}}, "at_the_top": {"bonds_to_the_slab_Å": {"O1–Rh(s)": [1.98, 2.0], "C2–Rh(s)": [2.02], "O4–Rh(s)": [2.19]}, "own_bonds_Å": {"C2–H3": 1.1, "C2–O4": 1.26}, "bader_charge_e": -0.86, "bader_charges_e": {"O1": -0.74, "C2": 0.83, "H3": 0.1, "O4": -1.05}, "work_function_eV": {"clean": 5.15, "with_it": 5.33}, "d_band_centre_of_the_bonded_atoms_when_clean_eV": -1.73, "largest_move_of_a_slab_atom_Å": 0.18, "wavenumbers_cm-1": "378i 143 183 281 312 430 494 533 887 1126 1342 2939", "structure_Å": "O1 0.00 0.00 1.42; C2 -0.78 -1.69 1.25; H3 -1.56 -1.53 2.01; O4 0.08 -2.59 1.39; Rh(s) -0.86 1.24 0.11; Rh(s) 1.37 -0.30 0.02; Rh(s) -1.20 -1.28 -0.68; Rh(s) 0.90 -2.92 -0.62"}}, "run_times": ["a search for a fragment's poses with the learned potential PET-MAD (76 atoms): 474 s on 16 vCPUs (AMD EPYC).", "a search for a step's saddles with the learned potential PET-MAD (76 atoms): 654 s on 16 vCPUs (Intel Xeon).", "rev-vdW-DF2 search for a saddle and its ends in our DFT code, with the learned potential PET-MAD choosing the steps (76 atoms): 771 s on 16 vCPUs (AMD EPYC).", "rev-vdW-DF2 relaxation of a slab in our DFT code (72 atoms): 34 s on 16 vCPUs (AMD EPYC).", "rev-vdW-DF2 single point on a slab in our DFT code, with a search for lower electronic states, 3 runs (72 to 76 atoms): 25 to 363 s each on 16 vCPUs (AMD EPYC).", "r²SCAN+rVV10 single point on a slab in our DFT code, with a search for lower electronic states, 2 runs (72 to 76 atoms): 122 to 217 s each on 16 vCPUs (AMD EPYC, Intel Xeon).", "optB88-vdW single point on a slab in our DFT code, with a search for lower electronic states, 2 runs (72 to 76 atoms): 38 to 80 s each on 16 vCPUs (AMD EPYC).", "RPBE single point on a slab in our DFT code, with a search for lower electronic states, 2 runs (72 to 76 atoms): 29 to 142 s each on 16 vCPUs (AMD EPYC, Intel Xeon).", "searches for saddles and their ends with a learned potential, and not DFT (76 atoms): 17 s on one shared H100.", "rev-vdW-DF2 force constants of an adsorbate by finite differences in our DFT code (76 atoms): 667 s on 16 vCPUs (Intel Xeon)."]}